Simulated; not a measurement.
{"formula": "Sc3Pt4In", "space_group": "Pmma", "property": "Bader charges", "method": {"name": "r²SCAN, with Bader's analysis of the density", "program": "our DFT code", "known_error": "In our tests on over 100 crystals, our DFT code's and VASP's mean charges of an element differed by 0.01 e in the median, and by about 0.3 e at most, in perchlorates, where our DFT code's match a calculation with all the electrons."}, "notes": ["A Bader charge is not an oxidation state: in a salt it's usually smaller, and in an alloy it also counts how the atoms share the space.", "Our own script averages the atoms' charges, and gives any maximum of the density on a bond between two like atoms of a non-metal or metalloid to those atoms.", "Electrons between the atoms, as in an electride, count as an atom's unless the density has a maximum there.", "The values leave out spin–orbit coupling."], "values": {"mean_charges_e": {"Sc": 1.69, "Pt": -1.44, "In": 0.68}, "mean_basin_volumes_Å3": {"Sc": 9.9, "Pt": 23.9, "In": 16.1}}, "structure": {"cell": {"a": 9.265, "b": 6.573, "c": 4.641}, "sites": [["Sc", "2a", 0, 0, 0], ["Sc", "2e", 0.25, 0, 0.4848], ["Sc", "2f", 0.25, 0.5, 0.4831], ["Pt", "4h", 0, 0.2404, 0.5], ["Pt", "4k", 0.25, 0.2417, 0.9751], ["In", "2b", 0, 0.5, 0]], "relaxed_in": "r²SCAN", "starting_structure": "a calculated one from the Alexandria database"}, "ground_state": {"method": "r²SCAN", "program": "our DFT code", "energy_above_hull_meV_per_atom": 17, "magnetic_order": "none"}, "notes_on_the_results": {"notes": ["The remaining notes are on the crystal's structure and ground state.", "Another structure of this formula, one built by analogy with a form of Sc₃Ir₄In, in space group R-3m, lies 16 meV per atom below the crystal."]}, "run_times": {"this_property": ["Our DFT code, r²SCAN single point with Bader charges (16 atoms, 320 k-points): 21 s on 16 vCPUs (AMD EPYC)."]}}